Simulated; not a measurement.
{"formula": "La8P3SeS4", "space_group": "R-3m", "property": "relaxed structure and formation energy", "method": {"name": "r²SCAN+rVV10", "program": "dft"}, "notes": ["A learned potential took the relaxation's first steps, and DFT finished it. No distortion of lower symmetry was looked for, except any that an order of spins or orbitals brings, so the crystal may be unstable against one.", "The hull is built from a list of measured and predicted phases of these elements, in the same method. Most of those were relaxed by a learned potential and then loosely by DFT, which in a few left the potential's cell as it was.", "The states at the Fermi level are averaged over about 0.1 eV.", "A label such as La1 counts that element's sites, in the structure's order.", "The formation energy is relative to double hcp La, black P (measured enthalpies usually start from red P or else from white P, which lies higher), trigonal Se and orthorhombic S₈.", "Our list of phases has no other structure of this formula, so none was compared."], "values": {"formation_energy_eV_per_atom": -2.247, "energy_above_hull_meV_per_atom": 6, "cohesive_energy_eV_per_atom": 5.96, "band_gap_eV": 0.0, "states_at_fermi_level_per_eV_per_atom": 0.34, "unenhanced_sommerfeld_coefficient_mJ_per_K2_per_mol_of_atoms": 0.8, "density_g_per_cm3": 5.53, "volume_Å3_per_atom": 26.5, "magnetic_order": "none", "dimensions_of_bonding": 3, "is_polar": false, "nearest_neighbours_Å": {"La–S": 2.93, "La–P": 2.96, "La–Se": 3.03}, "neighbours": {"La1": "3 P at 2.96 Å and 3 S at 3.00 Å [LaP₃S₃ octahedron]", "La2": "3 S (1 at 2.93 and 2 at 3.01 Å), 2 P at 2.96 Å and 1 Se at 3.03 Å [LaS₃P₂Se octahedron]", "P": "6 La at 2.96 Å", "Se": "6 La at 3.03 Å", "S1": "6 La at 2.93 Å", "S2": "6 La (2 at 3.00 and 4 at 3.01 Å)"}, "lowest_mixture_of_other_formulas": [{"formula": "La3PS2", "space_group": "Immm", "share_of_atoms": 0.75, "formation_energy_eV_per_atom": -2.296, "structure_is_from": "Alexandria"}, {"formula": "La2PSe", "space_group": "R-3m", "share_of_atoms": 0.25, "formation_energy_eV_per_atom": -2.127, "structure_is_from": "Alexandria"}], "energy_above_that_mixture_meV_per_atom": 6}, "structure": {"cell": {"a": 8.45, "c": 20.569}, "sites": [["La", "6c", 0, 0, 0.2483], ["La", "18h", 0.1625, 0.8375, 0.0835], ["P", "9d", 0.5, 0, 0.5], ["Se", "3b", 0, 0, 0.5], ["S", "3a", 0, 0, 0], ["S", "9e", 0.5, 0, 0]], "relaxed_in": "r²SCAN+rVV10", "before_relaxation": {"source": "a calculated one from the Alexandria database", "space_group": "R-3m", "cell": {"a": 8.461, "c": 20.63}, "sites": [["La", "6c", 0, 0, 0.2482], ["La", "18h", 0.1624, 0.8376, 0.0834], ["P", "9d", 0.5, 0, 0.5], ["Se", "3b", 0, 0, 0.5], ["S", "3a", 0, 0, 0], ["S", "9e", 0.5, 0, 0]]}}, "notes_on_the_results": {"notes": ["Through its 3 P and 3 S, La1 shares edges with 12 La, and corners with 6 La (La–P/S–La 180°). Through its 2 P, 1 Se and 3 S, La2 shares edges with 12 La, and corners with 6 La (La–S/P/Se–La 180°).", "No lower state came from starting with parallel or opposed spins."], "on_the_method": {"known_error": "On compounds with a large volume per atom in our tests, it missed measured formation enthalpies by 0.06 eV per atom and volumes by 1.7% on average. Its competing phases and elements may have used any of our builds. Put on one zero, their energies agreed within 0.13 meV per atom in nine of ten, but about one magnetic run in fifty ended in another state."}}, "run_times": {"relaxation_and_ground_state": ["The learned potential PET-MAD, first guess at the structure, which DFT may not use (16 atoms): 17 s on 4 vCPUs (AMD EPYC).", "r²SCAN+rVV10 single point, 3 runs (16 atoms): from 11 s (98 k-points, light settings) to 22 s (3×3×3 k-mesh, spin-polarised) on 4 vCPUs (AMD EPYC), summing to 47 s.", "r²SCAN+rVV10 single point, 9 runs: from 10 s to 17 s (both of those: 16 atoms, 108 k-points, spin-polarised, light settings) on 16 vCPUs (AMD EPYC), summing to 1.9 min.", "r²SCAN+rVV10 relaxation (16 atoms, 98 k-points, 4 steps): 11 s on 16 vCPUs (AMD EPYC).", "r²SCAN+rVV10 single point with band energies (16 atoms, 5×5×5 k-mesh, bands at 65 k-points): 23 s on 16 vCPUs (AMD EPYC).", "Together these used 45 vCPU-minutes."]}}